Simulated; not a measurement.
{"formula": "C16H8In2O10", "space_group": "I4_122", "property": "surface energy and band edges", "of": {"face": "(2 1 1)", "terminations": ["O (out of HO), with half a plane of O at 0.30 Å, CO (out of C3O) at 0.52 Å, O at 1.04 Å, H (out of H3O) at 1.13 Å, half a plane of C at 1.31 Å, C (out of InC) at 1.43 Å, C at 1.66 Å, HO (out of H2O) at 1.84 Å, C at 2.09 Å, C2H (out of C2HO) at 2.63 Å, half a plane of C at 2.79 Å, H at 2.94 Å, C at 3.04 Å, C at 3.18 Å, C2HO (out of C2HO3) at 3.33 Å and H at 3.50 Å beneath it as cut", "2 O (out of C2HO3), with half a plane of C at 0.56 Å, O (out of C2HO) at 0.71 Å, H at 1.09 Å, H (out of H2O) at 1.45 Å, In (out of InC) at 1.85 Å, half a plane of C at 2.05 Å, H2O (out of H3O) at 2.19 Å, 2 C (out of C3O) at 2.74 Å, half a plane of O at 3.07 Å, H (out of HO) at 3.35 Å and H at 3.43 Å beneath it as cut"]}, "method": {"name": "r²SCAN+rVV10 on a slab", "program": "dft"}, "notes": ["The cut isn't flat, but goes round some atoms.", "The cut breaks 3.7 In–O (2.11 to 2.18 Å) bonds per nm², for the two new faces together.", "The slab's two sides differ, so its energy and stress are their means, and any pair of numbers is in the order of the terminations.", "The slab is bare and stoichiometric. A learned potential (PET-OMat) chose its cut.", "The remaining notes are on the crystal's structure and ground state.", "The gap in r²SCAN+rVV10 is typically 20 to 30% too narrow, by our tests."], "caution": "Some of these results are doubtful; see the notes after them.", "values": {"mean_surface_energy_J_per_m2": null, "ionisation_energy_eV": null, "electron_affinity_eV": null}, "structure": {"cell": {"a": 15.53, "c": 12.377}, "sites": [["In", "8e", 0.1857, 0.8143, 0], ["H", "8c", 0, 0, 0.1257], ["H", "8f", 0.6864, 0.25, 0.125], ["H", "16g", 0.0641, 0.6228, 0.8261], ["C", "8c", 0, 0, 0.213], ["C", "8c", 0, 0, 0.4403], ["C", "16g", 0.0368, 0.5678, 0.8678], ["C", "16g", 0.0388, 0.5668, 0.9803], ["C", "16g", 0.0842, 0.6368, 0.0403], ["O", "8f", 0.7482, 0.25, 0.125], ["O", "16g", 0.095, 0.7074, 0.992], ["O", "16g", 0.1091, 0.6181, 0.1347]], "relaxed_in": "r²SCAN+rVV10", "starting_structure": "a measured one from the Crystallography Open Database", "slab": {"atoms": 216, "thickness_A": 18.2, "surface_cell": {"a": 12.61, "b": 19.86, "gamma": 79.9}}}, "ground_state": {"method": "r²SCAN+rVV10", "program": "dft", "energy_above_hull_meV_per_atom": 179, "magnetic_order": "none"}, "notes_on_the_results": {"notes": ["As cut, the slab has an electric field inside, from a polar cut or from charge that passes between its sides, and it wasn't relaxed. Another termination of this face needn't have one. Such a field tilts a slab's levels, and makes its energy depend on its thickness. So its figures are unreliable, and none is given as a value."], "on_the_method": {"known_error": "None applies, since it gives no value."}}, "run_times": {"this_property": ["The learned potential PET-OMat, first guess at the structure, which DFT may not use (72 atoms): 18 s on 4 vCPUs (AMD EPYC).", "The learned potential PET-OMat, screening and relaxations of candidate slabs, 7 runs: from 9 s (at most 128 atoms) to 15 min (at most 200 atoms, 5 faces) on 16 vCPUs, summing to 42 min.", "r²SCAN+rVV10 relaxation in a fixed cell, 7 runs (cell with vacuum): from 68 s (72 atoms, 4 k-points, 11 steps) to 7.0 min (144 atoms, 9 k-points, 20 steps) on 16 vCPUs (AMD EPYC), summing to 25 min.", "r²SCAN+rVV10 single point, 21 runs: from 19 s (72 atoms, 12 k-points) to 15 min (216 atoms, 15 k-points, cell with vacuum) on 16 vCPUs, summing to 73 min.", "r²SCAN+rVV10 single point with band energies, 3 runs: from 11 s (72 atoms, 2×2×2 k-mesh, bands at 1 k-point) to 5.5 min (144 atoms, 25 k-points, bands at 14 k-points, cell with vacuum) on 16 vCPUs (AMD EPYC), summing to 11 min.", "HSE06 single point with band energies (72 atoms, 2×2×2 k-mesh, bands at 3 k-points): 2.1 min on 32 vCPUs (AMD EPYC).", "HSE06 single point, 2 runs (cell with vacuum): 1.8 min (72 atoms, 4 k-points) and 1.9 min (144 atoms, 1 k-point) on 16 vCPUs (AMD EPYC).", "Together these used 42 vCPU-hours.", "These runs were for 6 cuts of its faces together."]}}